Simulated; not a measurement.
{"formula": "Am3CmZr4O14", "space_group": "R-3m", "property": "effective masses", "method": {"name": "r²SCAN without spin–orbit coupling or phonons, as the bare bands' conductivity masses, averaged over each edge's carriers at 300 K", "program": "The DFT code and BoltzTraP2 26.3.1"}, "notes": ["A carrier's mass is the harmonic mean over directions.", "The distance to the next band is the least at one k-point, among the states within 0.1 eV of the edge.", "A density-of-states mass is that of one band with both spins which would hold as many carriers.", "The moments are held in their order, which a real crystal may have lost at 300 K. Another order, even of nearly the same energy, can halve or double a heavy mass.", "Values are capped at 50 mₑ. A heavier mass is only rough, and the interpolation's noise can make it far too light.", "In reality an actinide's 5f bands are much changed by spin–orbit coupling and by correlation, which are left out, so the figures for any edge that is made of them are only a rough guide.", "Coordinates of k are in the reciprocal axes of the conventional cell.", "The remaining notes are on the crystal's structure and ground state.", "Nearly all the compounds of Am and Cm from which the hull is built are copies of like elements' compounds, so a missing competing phase is likelier than usual.", "A partly filled 5f shell has several states in r²SCAN, and a calculation can end in one that is up to 0.1 eV per atom above the lowest, with another gap and another ranking of the magnetic orders. In our tests against measurement, r²SCAN bound trivalent americium too weakly, by about 0.8 eV for each Am atom, and tetravalent by 0.4. So it can make americium divalent where it really isn't.", "The ground state's moments on americium are the spins alone, without the orbital moments that spin–orbit coupling brings. In trivalent americium, the usual kind, the orbital moment cancels the spin, so americium may really have no moment.", "r²SCAN puts the filled 5f levels of americium too high and the empty ones too low, so the real gap may be much wider than r²SCAN's, as it was by 1.5 to 2 eV in our tests of three dioxides.", "With spin–orbit coupling a gap in r²SCAN is usually too narrow, so it needn't be nearer the real one than the gap without.", "r²SCAN can choose the wrong magnetic order, or give one to a crystal that really has none."], "caution": "Some of these results are doubtful; see the notes after them.", "structure": {"cell": {"a": 7.537, "c": 18.492}, "sites": [["Am", "9d", 0.5, 0, 0.5], ["Cm", "3a", 0, 0, 0], ["Zr", "3b", 0, 0, 0.5], ["Zr", "9e", 0.5, 0, 0], ["O", "6c", 0, 0, 0.1255], ["O", "18h", 0.1404, 0.8596, 0.4452], ["O", "18h", 0.1405, 0.8595, 0.6947]], "relaxed_in": "r²SCAN", "starting_structure": "a guess, made by putting other elements into another crystal's structure, with its cell estimated from like compounds, by learned potentials and a fit to DFT's volumes"}, "values": {"electron_mass_mₑ": 25, "electron_masses_by_direction_mₑ": {"in the ab plane": 28, "along c": 21}, "electron_density_of_states_mass_mₑ": 15, "effective_density_of_conduction_states_at_300_K_per_cm3": 1.4e+21, "conduction_bottom_at": "zone-boundary point k = (0.5, 0, 0.5)", "distance_to_the_next_conduction_band_of_its_spin_eV": 0.0, "distance_to_the_conduction_bottom_of_the_other_spin_eV": 1.01, "hole_mass_mₑ": 4.8, "hole_masses_by_direction_mₑ": {"in the ab plane": 3.2, "along c": "over 50"}, "hole_density_of_states_mass_mₑ": 6.7, "effective_density_of_valence_states_at_300_K_per_cm3": 4.4e+20, "valence_top_at": "zone-boundary point k = (0, 0, 1.5)", "distance_to_the_next_valence_band_of_its_spin_eV": 0.0, "distance_to_the_valence_top_of_the_other_spin_eV": 1.36}, "ground_state": {"method": "r²SCAN", "program": "dft", "energy_above_hull_meV_per_atom": 0, "magnetic_order": "ferrimagnetic"}, "notes_on_the_results": {"notes": ["Holes, whose edge lies at the zone-boundary point k = (0, 0, 1.5): 3.24 mₑ in the ab plane and 230 along c, with a harmonic mean of 4.82. Their density-of-states mass, that of one band with both spins which would hold as many carriers as all their valleys do, is 6.74 mₑ. Two bands of one spin meet at the edge, to within 5 meV. The other spin's edge lies about 1.36 eV lower.", "HSE06 puts the conduction bottom at Γ, so the electrons' masses may differ from these.", "HSE06 puts the valence top at Γ, so the holes' masses may differ from these.", "The gap of these bands, 0.66 eV, is well under HSE06's, 3.12, so their edges may be other states than the real ones, or have other shapes."], "on_the_method": {"known_error": "We have no test on magnets or on bands as narrow as its electrons' and holes', whose masses depend strongly on the functional, and whose real carriers often hop as small polarons."}}, "run_times": {"this_property": ["r²SCAN single point with band energies, 6 runs (22 atoms, 5×5×5 k-mesh, spin-polarised): from 31 s (bands at 32 k-points) to 3.0 min (bands at 320 k-points) on 16 vCPUs (Intel Xeon), summing to 8.7 min.", "BoltzTraP2, band interpolation and Boltzmann transport (22 atoms, 8 bands, 207 irreducible k-points): 5 s on 4 vCPUs (Intel Xeon).", "Together these used 2.3 vCPU-hours."]}}